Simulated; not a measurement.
{"formula": "Ge2SeS", "space_group": "Pmc2_1", "property": "shifts of the vibrations at Γ with pressure", "method": {"name": "harmonic modes at Γ, from force constants by displacements in r²SCAN+rVV10, in cells with 2% less and more volume, with the shape and atoms relaxed", "program": "The DFT code, with our own scripts for the modes and their slopes", "known_error": "In our tests on 14 insulators without moments, half of 62 measured slopes, all under 10 cm⁻¹ per GPa, were met within 0.4, and nine in ten within 1.1."}, "notes": ["A Grüneisen parameter is −d ln ν/d ln V, and a slope is that times the frequency over the bulk modulus, both at zero pressure and 0 K.", "Under 50 cm⁻¹ neither a Grüneisen parameter nor a slope counts as a value, since a small error in the forces can change them much.", "In our tests, two codes' Grüneisen parameters differed by up to 0.15 for lines above 170 cm⁻¹, and mostly by up to 0.4 for those from 90 to 150, and none under 90 was compared. For a line near 90 cm⁻¹ that pressure softens fast, they were −5.9 and −4.4.", "Polar modes are taken at their transverse frequencies.", "The remaining notes are on the crystal's structure and ground state.", "The gap in r²SCAN+rVV10 is typically 20 to 30% too narrow, by our tests."], "values": {"highest_mode_slope_cm-1_per_GPa": 0.4, "highest_mode_gruneisen_parameter": 0.03, "least_gruneisen_parameter_of_modes_from_50_cm-1": -0.3, "modes": [{"frequency_cm-1": 39, "symmetry": "A1", "allowed_in": "Raman and infrared", "gruneisen_parameter": null, "slope_cm-1_per_GPa": null, "kinetic_energy_and_motion": "Ge 59%, Se 29%"}, {"frequency_cm-1": 42, "symmetry": "A2", "allowed_in": "Raman", "gruneisen_parameter": null, "slope_cm-1_per_GPa": null, "kinetic_energy_and_motion": "Ge 59%, Se 31%"}, {"frequency_cm-1": 62, "symmetry": "B2", "allowed_in": "Raman and infrared", "gruneisen_parameter": 4.0, "slope_cm-1_per_GPa": 9.4, "kinetic_energy_and_motion": "Ge 62%, Se 26%"}, {"frequency_cm-1": 85, "symmetry": "A2", "allowed_in": "Raman", "gruneisen_parameter": -0.3, "slope_cm-1_per_GPa": -0.9, "kinetic_energy_and_motion": "Ge 78%"}, {"frequency_cm-1": 87, "symmetry": "B1", "allowed_in": "Raman and infrared", "gruneisen_parameter": -0.2, "slope_cm-1_per_GPa": -0.8, "kinetic_energy_and_motion": "Ge 80%"}, {"frequency_cm-1": 93, "symmetry": "A1", "allowed_in": "Raman and infrared", "gruneisen_parameter": -0.3, "slope_cm-1_per_GPa": -0.9, "kinetic_energy_and_motion": "Ge 70%, Se 23%"}, {"frequency_cm-1": 97, "symmetry": "B2", "allowed_in": "Raman and infrared", "gruneisen_parameter": 0.9, "slope_cm-1_per_GPa": 3.5, "kinetic_energy_and_motion": "Ge 59%, Se 29%"}, {"frequency_cm-1": 106, "symmetry": "A1", "allowed_in": "Raman and infrared", "gruneisen_parameter": -0.2, "slope_cm-1_per_GPa": -0.8, "kinetic_energy_and_motion": "Ge 68%, S 16%, Se 16%"}, {"frequency_cm-1": 119, "symmetry": "B2", "allowed_in": "Raman and infrared", "gruneisen_parameter": 0.3, "slope_cm-1_per_GPa": 1.5, "kinetic_energy_and_motion": "Ge 65%, Se 21%"}, {"frequency_cm-1": 176, "symmetry": "A1", "allowed_in": "Raman and infrared", "gruneisen_parameter": -0.26, "slope_cm-1_per_GPa": -1.8, "kinetic_energy_and_motion": "Se 51%, Ge 48%; stretches Ge–Se"}, {"frequency_cm-1": 177, "symmetry": "B1", "allowed_in": "Raman and infrared", "gruneisen_parameter": 0.01, "slope_cm-1_per_GPa": 0.0, "kinetic_energy_and_motion": "Se 51%, Ge 48%; stretches Ge–Se"}, {"frequency_cm-1": 177, "symmetry": "A2", "allowed_in": "Raman", "gruneisen_parameter": 0.06, "slope_cm-1_per_GPa": 0.4, "kinetic_energy_and_motion": "Se 54%, Ge 46%; stretches Ge–Se"}, {"frequency_cm-1": 187, "symmetry": "B2", "allowed_in": "Raman and infrared", "gruneisen_parameter": 0.21, "slope_cm-1_per_GPa": 1.5, "kinetic_energy_and_motion": "Ge 53%, Se 41%; stretches Ge–Se"}, {"frequency_cm-1": 215, "symmetry": "A1", "allowed_in": "Raman and infrared", "gruneisen_parameter": -0.15, "slope_cm-1_per_GPa": -1.2, "kinetic_energy_and_motion": "Ge 51%, Se 48%; stretches Ge–Se"}, {"frequency_cm-1": 215, "symmetry": "B2", "allowed_in": "Raman and infrared", "gruneisen_parameter": -0.18, "slope_cm-1_per_GPa": -1.5, "kinetic_energy_and_motion": "Ge 51%, Se 46%; stretches Ge–Se"}, {"frequency_cm-1": 222, "symmetry": "A2", "allowed_in": "Raman", "gruneisen_parameter": 0.29, "slope_cm-1_per_GPa": 2.5, "kinetic_energy_and_motion": "S 82%, Ge 16%; stretches Ge–S"}, {"frequency_cm-1": 223, "symmetry": "B1", "allowed_in": "Raman and infrared", "gruneisen_parameter": 0.31, "slope_cm-1_per_GPa": 2.6, "kinetic_energy_and_motion": "S 81%, Ge 16%; stretches Ge–S"}, {"frequency_cm-1": 257, "symmetry": "A1", "allowed_in": "Raman and infrared", "gruneisen_parameter": 0.15, "slope_cm-1_per_GPa": 1.5, "kinetic_energy_and_motion": "S 74%, Ge 26%; stretches Ge–S"}, {"frequency_cm-1": 268, "symmetry": "B2", "allowed_in": "Raman and infrared", "gruneisen_parameter": 0.16, "slope_cm-1_per_GPa": 1.7, "kinetic_energy_and_motion": "S 69%, Ge 28%; stretches Ge–S"}, {"frequency_cm-1": 288, "symmetry": "A1", "allowed_in": "Raman and infrared", "gruneisen_parameter": -0.06, "slope_cm-1_per_GPa": -0.7, "kinetic_energy_and_motion": "S 77%, Ge 22%; stretches Ge–S"}, {"frequency_cm-1": 312, "symmetry": "B2", "allowed_in": "Raman and infrared", "gruneisen_parameter": 0.03, "slope_cm-1_per_GPa": 0.4, "kinetic_energy_and_motion": "S 71%, Ge 26%; stretches Ge–S"}], "bulk_modulus_GPa": 26, "percent_change_of_axes_for_1_percent_of_volume": {"a": 0.0, "b": 0.55, "c": 0.45}}, "structure": {"cell": {"a": 3.703, "b": 4.499, "c": 10.748}, "sites": [["Ge", "2a", 0, 0.1086, 0], ["Ge", "2b", 0.5, 0.3558, 0.2485], ["Se", "2a", 0, 0.2617, 0.7685], ["S", "2b", 0.5, 0.2392, 0.4682]], "relaxed_in": "r²SCAN+rVV10", "starting_structure": "a calculated one from the Materials Project"}, "ground_state": {"method": "r²SCAN+rVV10", "program": "dft", "energy_above_hull_meV_per_atom": 31, "magnetic_order": "none"}, "notes_on_the_results": {"notes": ["A separate calculation of its harmonic spectrum, by frozen waves, found no imaginary mode at its own wavevectors."]}, "run_times": {"this_property": ["r²SCAN+rVV10 relaxation in a fixed cell, 6 runs (8 atoms, 210 k-points): from 9 s (1 step) to 24 s (6 steps) on 16 vCPUs (AMD EPYC), summing to 1.7 min.", "r²SCAN+rVV10 finite-difference Γ-point phonons with their ground state, 4 runs (8 atoms): from 51 s (120 k-points) to 3.4 min (480 k-points) on 16 vCPUs (AMD EPYC), summing to 9.6 min.", "Together these used 3.0 vCPU-hours."]}}